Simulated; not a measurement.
{"formula": "BaAcGaS4", "space_group": "P2_1/m", "property": "refractive index and optical absorption", "method": {"name": "r²SCAN+rVV10 by independent particles, moved to HSE06's gap, without excitons, local fields, phonons or spin–orbit coupling", "program": "dft", "known_error": "In our tests on 54 crystals with direct gaps over 1.2 eV, it missed the refractive index measured below the gap by 3% on average, while Abbe numbers were about a quarter too high, and absorption near the edge was often only half the measured."}, "notes": ["The onsets share the error of HSE06's gap. In our tests on 150 semiconductors to which it gave 1 to 4 eV, HSE06 missed the measured gap by 0.3 eV on average, and was up to about 1 eV too narrow in ionic ones.", "Coordinates of k are in the reciprocal axes of the conventional cell.", "The remaining notes are on the crystal's structure and ground state.", "The gap in r²SCAN+rVV10 is typically 20 to 30% too narrow, by our tests."], "values": {"refractive_index_at_long_wavelengths": 2.28, "electronic_permittivity": 5.21, "refractive_index_at_589_nm": 2.37, "refractive_index_at_589_nm_by_polarisation": {"along b": 2.35, "at 44° from a": 2.36, "at 26° from c": 2.41}, "birefringence_at_long_wavelengths": 0.063, "birefringence_at_589_nm": 0.065, "abbe_number": 19, "onset_of_direct_absorption_at_1_per_μm_eV": 3.76, "onset_above_band_gap_eV": 1.06, "onset_of_direct_absorption_at_10_per_μm_eV": 4.43, "direct_absorption_at_589_nm_per_μm": 0, "efficiency_of_an_ideal_solar_cell_0.5_μm_thick_by_direct_absorption_percent": 0.6}, "structure": {"cell": {"a": 6.741, "b": 6.71, "c": 8.627, "beta": 108.16}, "sites": [["Ba", "2e", 0.23, 0.25, 0.4314], ["Ga", "2e", 0.7188, 0.25, 0.8036], ["Ac", "2e", 0.2718, 0.25, 0.9457], ["S", "2e", 0.9042, 0.25, 0.0743], ["S", "2e", 0.9152, 0.25, 0.6347], ["S", "4f", 0.4937, 0.5081, 0.755]], "relaxed_in": "r²SCAN+rVV10", "starting_structure": "a calculated one from the Alexandria database"}, "ground_state": {"method": "r²SCAN+rVV10", "program": "dft", "energy_above_hull_meV_per_atom": 0, "magnetic_order": "none"}, "notes_on_the_results": {"notes": ["Every transition is moved up by 0.54 eV, which makes the least direct gap 2.92 eV, as in HSE06. The band gap in HSE06 is 2.69 eV, and without phonons nothing is absorbed between the two.", "The transition across r²SCAN+rVV10's least direct gap, at the zone-boundary point k = (0.5, 0, 0), is weak: its Kane energy 2|p|²/m is 0.05 eV, as a mean over polarisations. The first transition at that point whose mean Kane energy is 1 eV or more lies 1.07 eV higher.", "Direct absorption that is under 1 per μm, but can still matter in a thick piece, begins at the least direct gap of 2.92 eV.", "Some polarisation reaches 1 per μm at 3.67 eV, and at 4.02 eV all of them do, a spread of 0.35 eV. The first polarisation lies along b and the last at 46° from a, 90° apart.", "Up to 10 eV, the mean ε₂, smoothed by 0.1 eV, has a peak of 11 at 7.2 eV.", "Sunlight (AM1.5G) offers 4.1 mA/cm² above the band gap of 2.69 eV, of which a film 500 nm thick on a mirror, with no reflection at its front, absorbs 0.3 by direct transitions. With only the radiative loss of a perfect absorber with that gap, a film's efficiency would be 0.6%."]}, "run_times": {"this_property": ["HSE06 single point with band energies (14 atoms, 24 k-points, bands at 3 k-points): 37 s on 32 vCPUs (Intel Xeon).", "r²SCAN+rVV10 single point with independent-particle optics, 2 runs (14 atoms, 54 k-points): 41 s (1 k-point for the optics, 60 empty bands) and 9.9 min (101 empty bands, k·p interpolation between the k-points) on 4 vCPUs (AMD EPYC).", "Together these used 62 vCPU-minutes."]}}